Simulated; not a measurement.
{"formula": "Y3NiB7", "space_group": "Cmcm", "property": "plasma frequency and Fermi velocity", "method": {"name": "r²SCAN", "program": "The DFT code and BoltzTraP2 26.3.1", "known_error": "In our tests on 28 metals, its plasma frequencies missed the measured ones by 13% in the median and were mostly too high, most of all in the magnets Fe and FeSn, at 1.7 and 2.6 times the measured."}, "notes": ["BoltzTraP2 interpolated the bands from 1035 irreducible k-points. The sums over the Fermi surface are at 300 K, without spin–orbit coupling. The plasma frequency is Drude's, unscreened. All electrons are taken to have one mean free path λ, which isn't calculated. Correlations that make electrons heavier are left out."], "values": {"plasma_frequency_eV": 2.58, "rms_fermi_velocity_1e5_m_per_s": 2.97, "resistivity_times_mean_free_path_1e-16_ohm_m2": 23.3, "lowest_plasma_frequency_eV": 1.81, "highest_plasma_frequency_eV": 3.49, "resistivity_times_mean_free_path_along_best_axis_1e-16_ohm_m2": 13.6, "resistivity_times_mean_free_path_along_worst_axis_1e-16_ohm_m2": 43.6}, "structure": {"cell": {"a": 3.428, "b": 15.779, "c": 9.353}, "sites": [["Y", "4c", 0, 0.2432, 0.25], ["Y", "8f", 0, 0.1058, 0.5619], ["Ni", "4c", 0, 0.0553, 0.25], ["B", "4c", 0, 0.4634, 0.25], ["B", "8f", 0, 0.2729, 0.5327], ["B", "8f", 0, 0.3708, 0.6518], ["B", "8f", 0, 0.479, 0.5934]], "relaxed_in": "r²SCAN", "starting_structure": "a calculated one from the Alexandria database"}, "ground_state": {"method": "r²SCAN", "program": "dft", "energy_above_hull_meV_per_atom": 95, "magnetic_order": "none"}, "notes_on_the_results": {"notes": ["The plasma frequency is 3.49 eV along a, 2.11 along c and 1.81 along b, with a root mean square of 2.58. On their own k-mesh, these sums have 0.33 states per eV and atom at the Fermi level.", "The resistivity times λ is 13.6 × 10⁻¹⁶ Ω m² along a, 31.1 along c and 43.6 along b, with a harmonic mean of 23.3."]}, "run_times": {"this_property": ["r²SCAN single point with band energies, 7 runs (22 atoms, 240 k-points): from 9 s (bands at 72 k-points) to 51 s (bands at 320 k-points) on 16 vCPUs, summing to 3.1 min.", "BoltzTraP2, band interpolation and Boltzmann transport, 4 runs (22 atoms, 8 bands): from 3 s (72 irreducible k-points) to 8 s (1,035 irreducible k-points) on 4 vCPUs (AMD EPYC), summing to 18 s.", "Together these used 52 vCPU-minutes."]}}